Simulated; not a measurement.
{"formula": "Rb3AsSe16", "space_group": "Fd-3", "property": "Bader charges", "method": {"name": "r²SCAN+rVV10, with Bader's analysis of the density", "program": "our DFT code", "known_error": "In our tests on over 100 crystals, our DFT code's and VASP's mean charges of an element differed by 0.01 e in the median, and by about 0.3 e at most, in perchlorates, where our DFT code's match a calculation with all the electrons."}, "notes": ["Sites are numbered by element in the order of the structure's list, and are given only where an element's atoms differ by 0.05 e or more.", "A Bader charge is not an oxidation state: in a salt it's usually smaller, and in an alloy it also counts how the atoms share the space.", "Our own script averages the atoms' charges, and gives any maximum of the density on a bond between two like atoms of a non-metal or metalloid to those atoms.", "The remaining notes are on the crystal's structure and ground state.", "The gap in r²SCAN+rVV10 is typically 20 to 30% too narrow, by our tests."], "structure": {"origin_choice": 2, "cell": {"a": 16.659}, "sites": [["Rb", "8a", 0.125, 0.125, 0.125], ["Rb", "16d", 0.5, 0.5, 0.5], ["As", "8b", 0.625, 0.625, 0.625], ["Se", "32e", 0.2944, 0.2944, 0.2944], ["Se", "96g", 0.0119, 0.1122, 0.9291]], "relaxed_in": "r²SCAN+rVV10", "starting_structure": "a calculated one from the Materials Project"}, "values": {"mean_charges_e": {"Rb": 0.82, "As": 0.58, "Se": -0.19}, "charges_of_unlike_sites_e": {"Se1": -0.56, "Se2": -0.07}, "mean_basin_volumes_Å3": {"Rb": 27.4, "As": 16.7, "Se": 29.9}}, "ground_state": {"method": "r²SCAN+rVV10", "program": "our DFT code", "energy_above_hull_meV_per_atom": 0, "magnetic_order": "none"}, "run_times": {"this_property": ["Our DFT code, r²SCAN+rVV10 single point with Bader charges (40 atoms, 4×4×4 k-mesh): 53 s on 16 vCPUs (Intel Xeon)."]}}